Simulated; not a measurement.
{"series": "Cd on Ga in GaAlAs₂", "what_changes": "the dopant's concentration, and with it the shape of its ordered array", "about": "These values are gathered from the members' own records, and the series may have further members that aren't given here. A pair of members is compared in the methods that have both. The methods disagree on it if two put it in opposite orders, each by more than any stated margin, and it's otherwise too close to tell if one is within that margin. Signs are counted likewise. A percentage is null where the mean size is within the margin. Agreement between methods doesn't show that they're right.", "quantities": [{"quantity": "free electrons for each dopant, with holes negative", "methods_and_checks": ["Plane-wave PAW calculations in VASP 6.6.1 (our patched build) of ordered supercells with the undoped lattice, on r²SCAN's structures (with rVV10 in a layered host), with no spin–orbit coupling. Our own script unfolds their bands onto the host's."], "members": [{"member": "3.12% of the Ga sites (3.4×10²⁰ cm⁻³)", "r²SCAN": -1.0, "TASK": -1.0, "LAK": -1.0}, {"member": "6.25% of the Ga sites (6.8×10²⁰ cm⁻³)", "HSE06": -1.0, "r²SCAN": -1.0, "TASK": -1.0, "LAK": -1.0}, {"member": "12.5% of the Ga sites (1.4×10²¹ cm⁻³)", "note": "In LAK it mixes so much with the band that its mass is rough.", "HSE06": -1.0, "r²SCAN": -1.0, "TASK": -1.0, "LAK": -1.0}], "agreement": {"margin": 0.15, "all methods": {"on_each_member's_sign": {"agree": 3, "disagree": 0}, "on_each_pair's_order": {"agree": 0, "disagree": 0, "too_close_to_tell": 3}}, "TASK against r²SCAN": {"on_each_member's_sign": {"agree": 3, "disagree": 0}, "on_each_pair's_order": {"agree": 0, "disagree": 0, "too_close_to_tell": 3}, "mean_difference": 0.0, "mean_absolute_difference_as_percent_of_the_mean_size": 0.0, "mean_absolute_difference_in_changes_between_members_as_percent_of_their_mean_size": null}, "LAK against r²SCAN": {"on_each_member's_sign": {"agree": 3, "disagree": 0}, "on_each_pair's_order": {"agree": 0, "disagree": 0, "too_close_to_tell": 3}, "mean_difference": 0.0, "mean_absolute_difference_as_percent_of_the_mean_size": 0.0, "mean_absolute_difference_in_changes_between_members_as_percent_of_their_mean_size": null}, "HSE06 against r²SCAN": {"on_each_member's_sign": {"agree": 2, "disagree": 0}, "on_each_pair's_order": {"agree": 0, "disagree": 0, "too_close_to_tell": 1}, "mean_difference": 0.0, "mean_absolute_difference_as_percent_of_the_mean_size": 0.0, "mean_absolute_difference_in_changes_between_members_as_percent_of_their_mean_size": null}}}, {"quantity": "the change in the gap between the host's band edges, at the undoped lattice, in eV", "methods_and_checks": ["Plane-wave PAW calculations in VASP 6.6.1 (our patched build) of ordered supercells with the undoped lattice, on r²SCAN's structures (with rVV10 in a layered host), with no spin–orbit coupling. Our own script unfolds their bands onto the host's. None of these functionals has the carriers' dynamical screening, which narrows a real doped crystal's gap, and only the hybrid has part of their exchange. The gap's narrowing by carriers missed our check: for Si in β-Ga₂O₃ and Zn in GaAs, HSE06 gave only about 12% of that inferred from measurements, and the meta-GGAs about 5%. For 11 isovalent dopants in tetrahedral hosts and In₂O₃, HSE06's change of gap, with the lattice free, always had the measured sign, and a median error of 0.02 eV, or 18% (15 to 34% in the meta-GGAs). It missed our check on the differences between one host's dopants. The array's shape matters. For 147 dopants in two shapes of cell, scaled to one concentration, r²SCAN's change of gap differed by a median of 0.012 eV (28% of it), and for one in ten by over 0.04 eV, or more than its own size. The edges are the host's own, at Γ and at R, and each is the mean of any states that the dopant splits, at one k-point of the cell. Its own states, a split-off one or another valley may lie further into the gap."], "members": [{"member": "3.12% of the Ga sites (3.4×10²⁰ cm⁻³)", "r²SCAN": -0.039, "TASK": -0.046, "LAK": -0.054}, {"member": "6.25% of the Ga sites (6.8×10²⁰ cm⁻³)", "HSE06": -0.059, "r²SCAN": -0.035, "TASK": -0.053, "LAK": -0.063}, {"member": "12.5% of the Ga sites (1.4×10²¹ cm⁻³)", "note": "In LAK it mixes so much with the band that its mass is rough.", "HSE06": 0.01, "r²SCAN": 0.028, "TASK": 0.018, "LAK": -0.004}], "agreement": {"margin": 0.01, "all methods": {"on_each_member's_sign": {"agree": 2, "disagree": 0, "too_close_to_tell": 1}, "on_each_pair's_order": {"agree": 2, "disagree": 0, "too_close_to_tell": 1}}, "TASK against r²SCAN": {"on_each_member's_sign": {"agree": 3, "disagree": 0}, "on_each_pair's_order": {"agree": 2, "disagree": 0, "too_close_to_tell": 1}, "mean_difference": -0.0117, "mean_absolute_difference_as_percent_of_the_mean_size": 34.3, "mean_absolute_difference_in_changes_between_members_as_percent_of_their_mean_size": 16.4}, "LAK against r²SCAN": {"on_each_member's_sign": {"agree": 2, "disagree": 0, "too_close_to_tell": 1}, "on_each_pair's_order": {"agree": 2, "disagree": 0, "too_close_to_tell": 1}, "mean_difference": -0.025, "mean_absolute_difference_as_percent_of_the_mean_size": 73.5, "mean_absolute_difference_in_changes_between_members_as_percent_of_their_mean_size": 25.4}, "HSE06 against r²SCAN": {"on_each_member's_sign": {"agree": 1, "disagree": 0, "too_close_to_tell": 1}, "on_each_pair's_order": {"agree": 1, "disagree": 0}, "mean_difference": -0.021, "mean_absolute_difference_as_percent_of_the_mean_size": 66.7, "mean_absolute_difference_in_changes_between_members_as_percent_of_their_mean_size": 9.5}}}, {"quantity": "the change in the gap once the lattice is free, in eV", "methods_and_checks": ["Plane-wave PAW calculations in VASP 6.6.1 (our patched build) of ordered supercells with the undoped lattice, on r²SCAN's structures (with rVV10 in a layered host), with no spin–orbit coupling. Our own script unfolds their bands onto the host's. None of these functionals has the carriers' dynamical screening, which narrows a real doped crystal's gap, and only the hybrid has part of their exchange. The gap's narrowing by carriers missed our check: for Si in β-Ga₂O₃ and Zn in GaAs, HSE06 gave only about 12% of that inferred from measurements, and the meta-GGAs about 5%. For 11 isovalent dopants in tetrahedral hosts and In₂O₃, HSE06's change of gap, with the lattice free, always had the measured sign, and a median error of 0.02 eV, or 18% (15 to 34% in the meta-GGAs). It missed our check on the differences between one host's dopants. The array's shape matters. For 147 dopants in two shapes of cell, scaled to one concentration, r²SCAN's change of gap differed by a median of 0.012 eV (28% of it), and for one in ten by over 0.04 eV, or more than its own size. The edges are the host's own, at Γ and at R, and each is the mean of any states that the dopant splits, at one k-point of the cell. Its own states, a split-off one or another valley may lie further into the gap. To that is added the undoped host's change of gap, in r²SCAN, under the strain that would free the doped cell."], "members": [{"member": "3.12% of the Ga sites (3.4×10²⁰ cm⁻³)", "r²SCAN": -0.05, "TASK": -0.057, "LAK": -0.065}, {"member": "6.25% of the Ga sites (6.8×10²⁰ cm⁻³)", "HSE06": -0.081, "r²SCAN": -0.057, "TASK": -0.075, "LAK": -0.085}, {"member": "12.5% of the Ga sites (1.4×10²¹ cm⁻³)", "note": "In LAK it mixes so much with the band that its mass is rough.", "HSE06": -0.029, "r²SCAN": -0.012, "TASK": -0.021, "LAK": -0.044}], "agreement": {"margin": 0.01, "all methods": {"on_each_member's_sign": {"agree": 3, "disagree": 0}, "on_each_pair's_order": {"agree": 2, "disagree": 0, "too_close_to_tell": 1}}, "TASK against r²SCAN": {"on_each_member's_sign": {"agree": 3, "disagree": 0}, "on_each_pair's_order": {"agree": 2, "disagree": 0, "too_close_to_tell": 1}, "mean_difference": -0.0113, "mean_absolute_difference_as_percent_of_the_mean_size": 28.6, "mean_absolute_difference_in_changes_between_members_as_percent_of_their_mean_size": 24.4}, "LAK against r²SCAN": {"on_each_member's_sign": {"agree": 3, "disagree": 0}, "on_each_pair's_order": {"agree": 2, "disagree": 0, "too_close_to_tell": 1}, "mean_difference": -0.025, "mean_absolute_difference_as_percent_of_the_mean_size": 63.0, "mean_absolute_difference_in_changes_between_members_as_percent_of_their_mean_size": 37.8}, "HSE06 against r²SCAN": {"on_each_member's_sign": {"agree": 2, "disagree": 0}, "on_each_pair's_order": {"agree": 1, "disagree": 0}, "mean_difference": -0.0205, "mean_absolute_difference_as_percent_of_the_mean_size": 59.4, "mean_absolute_difference_in_changes_between_members_as_percent_of_their_mean_size": 15.6}}}, {"quantity": "the Fermi level's depth into the valence band, in eV", "methods_and_checks": ["Plane-wave PAW calculations in VASP 6.6.1 (our patched build) of ordered supercells with the undoped lattice, on r²SCAN's structures (with rVV10 in a layered host), with no spin–orbit coupling. Our own script unfolds their bands onto the host's. The rise of the absorption edge, or of the Fermi level over the valence edge, missed our check: for 10 donors in oxides and GaN, HSE06's was always above the measured one, by a median of 0.24 eV, or 82%, and the meta-GGAs' by 0.23 to 0.29 eV. It had the right order in 39 of the 41 pairs of one lab's samples that differ by over 0.05 eV. Between two shapes of cell, for 120 donors and acceptors in r²SCAN, the dopant's effect on the Fermi level differed by a median of 0.006 eV (2% of its depth), and for one in ten by over 0.04 eV (9%). Its effect on the mass differed by under 4% of the mass for nine in ten."], "members": [{"member": "3.12% of the Ga sites (3.4×10²⁰ cm⁻³)", "r²SCAN": 0.114, "TASK": 0.115, "LAK": 0.109}, {"member": "6.25% of the Ga sites (6.8×10²⁰ cm⁻³)", "HSE06": 0.195, "r²SCAN": 0.178, "TASK": 0.182, "LAK": 0.175}, {"member": "12.5% of the Ga sites (1.4×10²¹ cm⁻³)", "note": "In LAK it mixes so much with the band that its mass is rough.", "HSE06": 0.253, "r²SCAN": 0.244, "TASK": 0.248, "LAK": 0.238}], "agreement": {"margin": 0.03, "all methods": {"on_each_member's_sign": {"agree": 3, "disagree": 0}, "on_each_pair's_order": {"agree": 3, "disagree": 0}}, "TASK against r²SCAN": {"on_each_member's_sign": {"agree": 3, "disagree": 0}, "on_each_pair's_order": {"agree": 3, "disagree": 0}, "mean_difference": 0.003, "mean_absolute_difference_as_percent_of_the_mean_size": 1.7, "mean_absolute_difference_in_changes_between_members_as_percent_of_their_mean_size": 2.3}, "LAK against r²SCAN": {"on_each_member's_sign": {"agree": 3, "disagree": 0}, "on_each_pair's_order": {"agree": 3, "disagree": 0}, "mean_difference": -0.00467, "mean_absolute_difference_as_percent_of_the_mean_size": 2.6, "mean_absolute_difference_in_changes_between_members_as_percent_of_their_mean_size": 2.3}, "HSE06 against r²SCAN": {"on_each_member's_sign": {"agree": 2, "disagree": 0}, "on_each_pair's_order": {"agree": 1, "disagree": 0}, "mean_difference": 0.013, "mean_absolute_difference_as_percent_of_the_mean_size": 6.2, "mean_absolute_difference_in_changes_between_members_as_percent_of_their_mean_size": 12.1}}}, {"quantity": "the holes' optical mass, in free electron masses", "methods_and_checks": ["Plane-wave PAW calculations in VASP 6.6.1 (our patched build) of ordered supercells with the undoped lattice, on r²SCAN's structures (with rVV10 in a layered host), with no spin–orbit coupling. Our own script unfolds their bands onto the host's. The masses missed our check against measured plasma energies: for 10 pairs of host and dopant, HSE06's median error was 32%, and the meta-GGAs' 19 to 34%. In HSE06, Mo in In₂O₃ got no mass, and counts as a miss. P in Ge was within 1%, Sn in In₂O₃ about 10% too light, C in GaAs 45% too heavy, and Nb in SrTiO₃ 65% too light. Two labs' masses for Al in ZnO themselves differ by a factor of 1.8. Between two shapes of cell, for 120 donors and acceptors in r²SCAN, the dopant's effect on the Fermi level differed by a median of 0.006 eV (2% of its depth), and for one in ten by over 0.04 eV (9%). Its effect on the mass differed by under 4% of the mass for nine in ten."], "members": [{"member": "3.12% of the Ga sites (3.4×10²⁰ cm⁻³)", "r²SCAN": 0.505, "TASK": 0.51, "LAK": 0.538}, {"member": "6.25% of the Ga sites (6.8×10²⁰ cm⁻³)", "HSE06": 0.488, "r²SCAN": 0.509, "TASK": 0.508, "LAK": 0.531}, {"member": "12.5% of the Ga sites (1.4×10²¹ cm⁻³)", "note": "In LAK it mixes so much with the band that its mass is rough.", "HSE06": 0.514, "r²SCAN": 0.54, "TASK": 0.535, "LAK": 0.56}], "agreement": {"margin": 0.04, "all methods": {"on_each_member's_sign": {"agree": 3, "disagree": 0}, "on_each_pair's_order": {"agree": 0, "disagree": 0, "too_close_to_tell": 3}}, "TASK against r²SCAN": {"on_each_member's_sign": {"agree": 3, "disagree": 0}, "on_each_pair's_order": {"agree": 0, "disagree": 0, "too_close_to_tell": 3}, "mean_difference": -0.000333, "mean_absolute_difference_as_percent_of_the_mean_size": 0.7, "mean_absolute_difference_in_changes_between_members_as_percent_of_their_mean_size": null}, "LAK against r²SCAN": {"on_each_member's_sign": {"agree": 3, "disagree": 0}, "on_each_pair's_order": {"agree": 0, "disagree": 0, "too_close_to_tell": 3}, "mean_difference": 0.025, "mean_absolute_difference_as_percent_of_the_mean_size": 4.8, "mean_absolute_difference_in_changes_between_members_as_percent_of_their_mean_size": null}, "HSE06 against r²SCAN": {"on_each_member's_sign": {"agree": 2, "disagree": 0}, "on_each_pair's_order": {"agree": 0, "disagree": 0, "too_close_to_tell": 1}, "mean_difference": -0.0235, "mean_absolute_difference_as_percent_of_the_mean_size": 4.5, "mean_absolute_difference_in_changes_between_members_as_percent_of_their_mean_size": null}}}, {"quantity": "the holes' optical mass over that of the undoped host's rigid bands with as many, less one, in %", "methods_and_checks": ["Plane-wave PAW calculations in VASP 6.6.1 (our patched build) of ordered supercells with the undoped lattice, on r²SCAN's structures (with rVV10 in a layered host), with no spin–orbit coupling. Our own script unfolds their bands onto the host's. Between two shapes of cell, for 120 donors and acceptors in r²SCAN, the dopant's effect on the Fermi level differed by a median of 0.006 eV (2% of its depth), and for one in ten by over 0.04 eV (9%). Its effect on the mass differed by under 4% of the mass for nine in ten."], "members": [{"member": "3.12% of the Ga sites (3.4×10²⁰ cm⁻³)", "r²SCAN": 10.0, "TASK": 12.0, "LAK": 13.0}, {"member": "6.25% of the Ga sites (6.8×10²⁰ cm⁻³)", "HSE06": 5.0, "r²SCAN": 6.0, "TASK": 7.0, "LAK": 8.0}, {"member": "12.5% of the Ga sites (1.4×10²¹ cm⁻³)", "note": "In LAK it mixes so much with the band that its mass is rough.", "HSE06": 5.0, "r²SCAN": 7.0, "TASK": 7.0, "LAK": 7.0}], "agreement": {"margin": 8.0, "all methods": {"on_each_member's_sign": {"agree": 1, "disagree": 0, "too_close_to_tell": 2}, "on_each_pair's_order": {"agree": 0, "disagree": 0, "too_close_to_tell": 3}}, "TASK against r²SCAN": {"on_each_member's_sign": {"agree": 1, "disagree": 0, "too_close_to_tell": 2}, "on_each_pair's_order": {"agree": 0, "disagree": 0, "too_close_to_tell": 3}, "mean_difference": 1.0, "mean_absolute_difference_as_percent_of_the_mean_size": null, "mean_absolute_difference_in_changes_between_members_as_percent_of_their_mean_size": null}, "LAK against r²SCAN": {"on_each_member's_sign": {"agree": 1, "disagree": 0, "too_close_to_tell": 2}, "on_each_pair's_order": {"agree": 0, "disagree": 0, "too_close_to_tell": 3}, "mean_difference": 1.67, "mean_absolute_difference_as_percent_of_the_mean_size": null, "mean_absolute_difference_in_changes_between_members_as_percent_of_their_mean_size": null}, "HSE06 against r²SCAN": {"on_each_member's_sign": {"agree": 0, "disagree": 0, "too_close_to_tell": 2}, "on_each_pair's_order": {"agree": 0, "disagree": 0, "too_close_to_tell": 1}, "mean_difference": -1.5, "mean_absolute_difference_as_percent_of_the_mean_size": null, "mean_absolute_difference_in_changes_between_members_as_percent_of_their_mean_size": null}}}, {"quantity": "the lattice's mean linear strain over the dopants' density, in Å³", "methods_and_checks": ["r²SCAN in VASP 6.6.1 (our patched build): the stress of an ordered supercell, relaxed at the undoped lattice, over the host's stiffness. Against measured lattices, for 17 dopants in Si, Ge, diamond, GaAs, GaSb and two oxides, the median error in the strain over the dopants' density was 0.25 Å³, or 9%, with every sign right, which passed our check. In those oxides, Nb's in SrTiO₃ was 1% too large, and Sn's in In₂O₃ 37% too small. It has no layered host."], "members": [{"member": "3.12% of the Ga sites (3.4×10²⁰ cm⁻³)", "r²SCAN": 3.1}, {"member": "6.25% of the Ga sites (6.8×10²⁰ cm⁻³)", "r²SCAN": 3.06}, {"member": "12.5% of the Ga sites (1.4×10²¹ cm⁻³)", "note": "In LAK it mixes so much with the band that its mass is rough.", "r²SCAN": 3.01}]}]}